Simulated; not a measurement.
{"formula": "TiAu2Zn6", "space_group": "C2/m", "property": "optical response and colour of a metal", "method": {"name": "r²SCAN", "program": "dft", "known_error": "In our tests on 21 metals, its reflectance near 633 nm missed the measured one by 4 percentage points in the median, but by 19 to 28 in copper, TiN and AuAl₂, and in an earlier test by 38 in VN."}, "notes": ["The spectrum is that of independent particles, without local fields or spin–orbit coupling. The free electrons' damping isn't calculated, but taken as 0.1 eV. The transitions between bands are smeared by 0.1 eV, and their lifetimes, which would smooth peaks and dips, are left out.", "A reflectance is a flat surface's at normal incidence, and the colour is that of its mirror reflection in daylight. They and ε are means over polarisations. The film is free-standing and has that mean ε, and the sunlight is AM1.5G. The sphere is far smaller than the wavelength, and a value for a range is a mean over photon energy. The dip is the lowest clear local minimum from 390 to 750 nm, and its place is only rough.", "r²SCAN puts the filled d bands of Au too high, so any transitions from them begin too low, in a true metal by some tenths of an eV.", "The lowest plasmon is taken as the first energy at which ε₁ rises through zero with an ε₂ under 2, or under 5 if that zero is sharp. The strongest peak of energy loss can lie far higher. Over 8 eV ε₁ often grazes zero, so the plasmon can be many eV wide, and another zero could have counted. Its energy hasn't been tested against measurement."], "values": {"unscreened_plasma_energy_of_free_electrons_eV": 5.18, "least_unscreened_plasma_energy_over_polarisations_eV": 5.0, "polarisation_of_plasmon_and_onset": "none, as they are those of the mean ε", "lowest_plasmon_eV": 12.22, "interband_onset_eV": null, "reflectance_percent": {"450 nm": 60, "550 nm": 64, "633 nm": 60, "650 nm": 60}, "permittivity_at_633_nm": {"ε1": -0.34, "ε2": 28}, "dip_in_reflectance": {"wavelength_nm": 410, "reflectance_percent": 59}, "interband_ε2": {"0.5 eV": 44, "0.75 eV": 56, "1 eV": 57, "1.25 eV": 36, "1.5 eV": 29, "2 eV": 29, "3 eV": 19, "5 eV": 4.0}, "plasmonic_quality_−ε1/ε2_at_633_nm": 0.01, "colour_CIELAB": {"L*": 83, "a*": -3, "b*": 2, "C*": 3}, "sunlight_absorbed_by_an_opaque_piece_percent": 35, "daylight_through_a_10_nm_film_percent": 15, "width_of_hyperbolic_range_eV": 0.0, "absorption_of_a_small_sphere_in_water_um2_per_um3": {"400 to 700 nm": 11, "700 to 1350 nm": 4.2}, "mean_interband_ε2_from_800_to_2500_nm": 45}, "structure": {"cell": {"a": 7.563, "b": 4.394, "c": 8.412, "beta": 92.9}, "sites": [["Ti", "2a", 0, 0, 0], ["Au", "4i", 0.3216, 0, 0.833], ["Zn", "4i", 0.0123, 0, 0.3353], ["Zn", "4i", 0.3332, 0, 0.5206], ["Zn", "4i", 0.3438, 0, 0.162]], "relaxed_in": "r²SCAN", "starting_structure": "a calculated one from the Alexandria database"}, "ground_state": {"method": "r²SCAN", "program": "dft", "energy_above_hull_meV_per_atom": 69, "magnetic_order": "none"}, "notes_on_the_results": {"notes": ["The free electrons' plasma energy is 5.18 eV (5.4 at 7° from c, 5.1 along b and 5.0 nearly perpendicular to the bc plane). With the transitions between bands, the lowest plasmon lies at 12.22 eV, where the mean ε₁ rises through zero and ε₂, with the free electrons' part, is 1.2.", "Up to 8 eV, the mean ε₂ of the transitions between bands has a local peak of 63 at 0.9 eV. It is already over 1 at 0.3 eV, the lowest energy that is looked at, so no onset is given. A clear window, in which it stays under 1 just above the plasmon, is looked for only where the plasmon lies under 5 eV.", "At 633 nm, by axis, ε is −6.5 + 25i along c, 1.8 + 31i along b and 3.6 + 30i perpendicular to the bc plane. Depending on the polarisation, the reflectance runs from 58 to 62%, a contrast of 4 points.", "The absorption of a small sphere of it in water has no strong, clear peak between 0.5 and 5 eV, but rises to 116 μm² per μm³ by 5 eV. The sphere's plasmon needs ε₁ near −3.5 and a small ε₂.", "From 1.49 eV to 2.21 eV, ε₁ is negative for one polarisation and positive for another, and that is the widest of several such stretches. But to count as hyperbolic it has to be larger in size than ε₂ in both, and no such range is 0.05 eV wide. Within that stretch it comes nearest at 1.80 eV, where ε is −11 + 25i along c and 5.5 + 27i perpendicular to the bc plane."]}, "run_times": {"this_property": ["r²SCAN single point with independent-particle optics (9 atoms, 432 k-points, 108-point k-mesh for the optics, 111 bands, k·p interpolation between the k-points): 1.9 min on 4 vCPUs (AMD EPYC)."]}}